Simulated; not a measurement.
{"fragment": "Mo(PF3)2", "formula": "MoP2F6", "face": "hexagonal MoSi₂(10-11)", "about": "Part of a network of reactions for the thermal atomic layer deposition of MoSi2 on itself. The slab was cut from the crystal at rev-vdW-DF2's lattice (a = 4.612, c = 6.600 Å), and is 6.8 Å thick, with its lowest 45% of atoms held and Si outermost. In rev-vdW-DF2 it had the lowest surface energy, by only 0.7%, of 24 endings of 6 low-index faces that aren't polar, each in its smallest cell, at chemical potentials midway between those of the film's equilibria with its two neighbouring solids. In rev-vdW-DF2's tests of this slab with Cl, CO and an adatom, a finer k-mesh than the energies' moved an energy of adsorption by up to 0.02 eV (1.5%), a wider cell (where the site was the same) by 0.02 eV (1.3%), and more held layers by 0.03 eV (2.0%), where the percentages are of those energies' mean size. The solid MoSi2 of a cycle's reactions is the usual form, against which this one's static energy is +0.028 eV an atom in rev-vdW-DF2. The film is taken to be this form of the crystal, though it may grow in another, or be amorphous.", "method": "Plane-wave PAW DFT. rev-vdW-DF2 made the structures and vibrations, from starts that learned potentials proposed, and r²SCAN+rVV10, optB88-vdW and RPBE are single points on those structures. optB88-vdW is close kin to rev-vdW-DF2, so their agreement shows little, and RPBE has no dispersion, so it binds large fragments too weakly. A star marks what is adsorbed. Each fragment is alone in its cell on a clean face, where a film that grows is crowded and rough. Energies are electronic, with no zero-point energy unless they say so. The slab is Mo18Si42, with its lowest 27 atoms held, in a cell of 1.07 nm² by 25 Å, with a dipole correction. Its k-mesh is 2×2 shifted for structures and 3×3 for energies, which are extrapolated from a Gaussian smearing of 0.2 eV. Each energy had a search for lower electronic states. rev-vdW-DF2's also tested for a magnet, and the other methods have spin only where it found one. Free molecules and solids were relaxed in rev-vdW-DF2 too, in cells and meshes of their own, and each method has one cutoff for them and the slab. Atoms count as bonded within 1.22 times the sum of their covalent radii plus 0.1 Å, and hollows of different stacking aren't told apart. Wavenumbers are with the slab held still, so by the reduced mass the stretch of a bond to one of its atoms is too low, by up to about half where that atom is much the lighter.", "search": "The learned potential PET-MAD relaxed 112 starts, which were made by docking it at random sites. It then tried 96 changes to the lowest. Another learned potential relaxed 144 more starts. DFT relaxed 5 of the proposed structures.", "known_errors": ["Against 9 binding energies of H, O and small molecules on Ru, Rh and Ir, derived from measurements, the mean absolute error was 0.33 eV (29% of the mean size) in rev-vdW-DF2, 0.49 (43%) in r²SCAN+rVV10, 0.33 (29%) in optB88-vdW and 0.29 (25%) in RPBE. In rev-vdW-DF2, all of them were too strong. RPBE's error is mostly that of NH₃ and two alkanes, which it binds too weakly or not at all. In rev-vdW-DF2, 7 differences between them of over 0.2 eV (0.61 on average) were 25% off, and 100% had the right sign. So rev-vdW-DF2 missed our pass mark (0.2 eV and 25%, with differences under 50% off and 85% right in sign). Trends between faces are barely tested. No measured case had a halogen, a precursor or a large ligand, or was on Mo or a compound.", "In all 26 whole reactions that were checked against tabulated enthalpies (of metal halides, carbonyls and RuO₄), all four methods put the way from the gaseous precursor to the film too far uphill, by a mean 1.6 to 1.9 eV a molecule (47% to 57% of the mean size). Their spread doesn't show this error, and how it's shared among the steps is unknown.", "A random 75 early fragments were searched again, about three times as hard and from another seed. In rev-vdW-DF2 that found a state over 0.1 eV lower (3% of a mean formation energy) in 6 of them, by at most 0.8 eV. The larger ones among them had had about 50 to 65 starts on PET-MAD, where later ones have 112."], "first_starts_that_became_something_else_on_PET-MAD": {"Mo(PF2)(PF3)* + F*": 26, "Mo(PF2)F(PF3)*": 8, "Mo(PF2)2* + 2 F*": 5, "Mo(PF2)2F* + F*": 5, "others": 12}, "formation_energy_eV": {"reaction": "Mo(solid) + 6 HF(g) + 2 PH3(g) → Mo(PF3)2* + 6 H2(g)", "rev-vdW-DF2": -4.53, "r²SCAN+rVV10": -5.13, "optB88-vdW": -4.84, "RPBE": -2.88, "range": "2.25 eV, 52% of their mean size (0.60 eV without RPBE)", "signs": "agree"}, "in_rev-vdW-DF2": {"bonded": "Mo to 1 Mo and 4 Si", "bonds_to_the_slab_Å": {"Mo1–Si(s)": [2.47, 2.52, 2.52, 2.56], "Mo1–Mo(s)": [2.92]}, "own_bonds_Å": {"Mo1–P3": 2.36, "F2–P3": 1.58, "P3–F4": 1.59, "P3–F5": 1.59, "Mo1–P7": 2.37, "F6–P7": 1.58, "P7–F8": 1.58, "P7–F9": 1.58}, "bader_charge_e": 0.01, "bader_charges_e": {"Mo1": 0.36, "F2": -0.79, "P3": 2.23, "F4": -0.79, "F5": -0.81, "F6": -0.8, "P7": 2.21, "F8": -0.79, "F9": -0.8}, "work_function_eV": {"clean": 5.07, "with_it": 5.42}, "d_band_centre_of_the_bonded_atoms_when_clean_eV": -0.28, "largest_move_of_a_slab_atom_Å": 0.2, "wavenumbers_cm-1": "30 35 38 46 51 88 108 124 148 173 181 196 235 271 276 340 350 356 359 472 484 776 789 796 810 814 838", "poses_and_their_eV_above_it_on_the_structures_mesh": [["Mo to 1 Mo and 4 Si", 0.0], ["Mo to 1 Mo and 4 Si", 0.17], ["Mo to 2 Mo and 3 Si", 0.34]], "structure_Å": "Mo1 0.00 0.00 0.96; F2 0.75 -2.14 3.48; P3 1.36 -0.94 2.64; F4 1.80 -0.03 3.86; F5 2.78 -1.62 2.40; F6 -3.06 -0.85 2.38; P7 -1.73 -0.01 2.58; F8 -1.49 -0.44 4.08; F9 -2.39 1.40 2.88; Mo(s) 0.19 1.27 -1.66; Si(s) 1.17 -1.12 -0.98; Si(s) -1.99 0.06 -0.50; Si(s) 2.14 1.10 0.05; Si(s) -0.81 -2.21 0.06"}, "run_times": ["a search for a fragment's poses with the learned potential PET-MAD (69 atoms): 724 s on 16 vCPUs (AMD EPYC).", "relaxations with a learned potential, and not DFT (69 atoms): 22 s on one shared H100.", "rev-vdW-DF2 relaxation of a slab, 6 runs (60 to 69 atoms): 35 to 209 s each on 16 vCPUs (AMD EPYC, Intel Xeon).", "rev-vdW-DF2 single point on a slab, with a search for lower electronic states, 3 runs (60 to 69 atoms): 21 to 159 s each on 16 vCPUs (AMD EPYC, Intel Xeon).", "r²SCAN+rVV10 single point on a slab, with a search for lower electronic states, 2 runs (60 to 69 atoms): 94 to 239 s each on 16 vCPUs (Intel Xeon).", "optB88-vdW single point on a slab, with a search for lower electronic states, 2 runs (60 to 69 atoms): 38 to 84 s each on 16 vCPUs (Intel Xeon).", "RPBE single point on a slab, with a search for lower electronic states, 2 runs (60 to 69 atoms): 22 to 33 s each on 16 vCPUs (AMD EPYC, Intel Xeon).", "rev-vdW-DF2 force constants of an adsorbate by finite differences in the DFT code, 2 runs (69 atoms): 266 to 499 s each on 16 vCPUs (AMD EPYC, Intel Xeon)."]}